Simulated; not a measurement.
{"material": "amorphous Ga₀.₆Al₀.₄O₁.₅ on 4H-SiC", "family": "amorphous insulators on GaN and silicon carbide", "design": {"channel": "4H-SiC", "host": "Ga", "guest": "Al", "share": 0.4, "nitrogen": 0}, "what": "one cell of amorphous Ga₀.₆Al₀.₄O₁.₅", "formula": "Al20Ga30O75", "method": "Quenched from the melt with the learned potential PET-MAD, which also gave the vibrations, and relaxed with its cell in r²SCAN (our DFT code). The gap with vibrations is from one snapshot, so its difference from the gap at rest is noisy. A gap is at Γ. It passes over one filled level for every 20 anions, and up to as many empty ones that are spread over fewer than ten atoms. The optical permittivity is from r²SCAN in VASP.", "check_against_measurements": {"summary": "Barriers for holes were compared with 18 photoemission values from three groups, mostly of simple oxides on GaN. A change of insulator within one group's values was 0.63 eV off, against 1.03 eV for predicting no change, but among the metal oxides alone it was hardly better than predicting no change. Barriers for electrons failed the same check (1.6 eV off, no better than no change), and oxynitrides, the interface's own dipole and the other properties are unchecked.", "properties": {"barrier for holes": {"bar": "missed, with an error in a change of 0.63 eV, where 0.5 was allowed and predicting no change gives 1.03", "least_change_taken_as_resolved": "0.65 eV"}}, "failed": {"barrier for electrons": "an error in a change of 1.63 eV, against a bar of 0.50 and 1.60 for predicting no change"}}, "known_limit": "Against 12 measured cases on GaN and SiC, ten of this method's conduction edges were within about 0.8 eV, as often high as low. MgO's was about 3 eV too low, and that of an oxide of Al and Ti 1.5 eV too high. So a change in the barrier for electrons between insulators was no better than predicting none.", "caveats": ["By our own rule, a cell is partly crystallised if its cations' strongest Bragg peak is over half a perfect crystal's. Glassy ones have 0.15 to 0.4 of it, and some lie between.", "The hybrid's gaps of these glasses can miss those of real films by about 2 eV either way. Silica's is 9.9 eV against a measured 8.9 (Afanas'ev and Stesmans, 2000), and MgO's barriers on GaN are 2.3 eV for holes and 0.1 for electrons, against a measured 1.2 and 2.8 (Supardan and colleagues, 2019)."], "quench_ps": 14.4, "partly_crystallised": false, "density_g_cm3": 4.156, "optical_permittivity_zz": 3.026, "gap_ev": {"r2scan": 3.304, "hse06": 4.459, "dielectric_dependent_pbe0": 6.019, "dielectric_dependent_pbe0_with_vibrations": 5.778}, "cations": {"Al": {"anions_around": 4.4, "median_bond_angstrom": 1.791}, "Ga": {"anions_around": 4.433, "median_bond_angstrom": 1.891}}, "largest_force_left_ev_angstrom": 0.032, "structure_from_learned_potential": {"lattice_angstrom": [[11.555, 0.0, 0.0], [0.0, 11.555, 0.0], [0.0, 0.0, 11.555]], "sites_fractional": [["Ga", 0.1306, 0.8226, 0.7678], ["O", 0.8554, 0.5461, 0.8747], ["O", 0.372, 0.2851, 0.2602], ["O", 0.0196, 0.011, 0.9913], ["O", 0.0602, 0.8529, 0.6218], ["O", 0.0249, 0.4558, 0.0452], ["O", 0.4017, 0.2452, 0.9695], ["Ga", 0.7835, 0.6571, 0.4543], ["O", 0.6205, 0.658, 0.4197], ["O", 0.7636, 0.386, 0.9934], ["O", 0.3484, 0.1974, 0.4753], ["O", 0.5367, 0.1039, 0.1278], ["O", 0.1622, 0.9329, 0.3924], ["O", 0.0608, 0.2089, 0.104], ["Ga", 0.6211, 0.0735, 0.7876], ["O", 0.7766, 0.7989, 0.3456], ["Ga", 0.6981, 0.5166, 0.8577], ["Al", 0.1667, 0.9512, 0.9681], ["Ga", 0.9237, 0.6896, 0.9114], ["Ga", 0.0275, 0.4482, 0.2096], ["O", 0.9734, 0.6021, 0.2539], ["Ga", 0.4653, 0.8589, 0.5525], ["Ga", 0.1632, 0.5716, 0.046], ["Al", 0.3731, 0.1128, 0.8959], ["Ga", 0.6198, 0.7945, 0.3302], ["Ga", 0.454, 0.2383, 0.1335], ["Al", 0.9486, 0.7166, 0.1556], ["O", 0.5458, 0.7701, 0.6486], ["O", 0.971, 0.326, 0.5992], ["Al", 0.0431, 0.6, 0.3914], ["Al", 0.758, 0.9171, 0.8814], ["Al", 0.6687, 0.4542, 0.0933], ["O", 0.6936, 0.2526, 0.2605], ["O", 0.117, 0.2227, 0.3645], ["Ga", 0.2609, 0.1822, 0.3351], ["Ga", 0.7696, 0.2215, 0.9443], ["Al", 0.1204, 0.5631, 0.7741], ["O", 0.1699, 0.9248, 0.1304], ["O", 0.3295, 0.136, 0.7473], ["O", 0.947, 0.0657, 0.2661], ["Ga", 0.3191, 0.4303, 0.6069], ["O", 0.9225, 0.9359, 0.4694], ["Al", 0.8614, 0.9357, 0.3256], ["O", 0.1863, 0.5498, 0.6335], ["Ga", 0.6838, 0.1158, 0.1743], ["O", 0.0401, 0.6844, 0.0369], ["Al", 0.2997, 0.7034, 0.9084], ["O", 0.9521, 0.6815, 0.4749], ["O", 0.4184, 0.01, 0.5627], ["O", 0.1175, 0.1044, 0.5926], ["Ga", 0.3235, 0.9496, 0.1577], ["Al", 0.5035, 0.654, 0.743], ["O", 0.9154, 0.2679, 0.8956], ["Al", 0.9312, 0.8073, 0.557], ["Al", 0.4094, 0.717, 0.1627], ["O", 0.6208, 0.2363, 0.8696], ["O", 0.9036, 0.3528, 0.2496], ["O", 0.6364, 0.5761, 0.0053], ["O", 0.1898, 0.328, 0.6209], ["Ga", 0.0763, 0.9804, 0.5121], ["O", 0.6543, 0.858, 0.9816], ["O", 0.3128, 0.654, 0.0605], ["Al", 0.5204, 0.3336, 0.9354], ["Ga", 0.759, 0.3867, 0.3351], ["O", 0.7903, 0.7566, 0.5897], ["O", 0.5715, 0.1658, 0.6694], ["O", 0.5508, 0.1638, 0.4198], ["O", 0.6541, 0.6399, 0.7672], ["Ga", 0.2437, 0.8035, 0.3788], ["Al", 0.6968, 0.1666, 0.3896], ["O", 0.7299, 0.0327, 0.313], ["O", 0.5758, 0.4053, 0.4052], ["O", 0.7216, 0.3862, 0.6934], ["O", 0.035, 0.6886, 0.788], ["O", 0.4434, 0.3256, 0.6369], ["Ga", 0.0931, 0.3218, 0.4847], ["O", 0.3436, 0.8162, 0.26], ["O", 0.6727, 0.9211, 0.7509], ["Al", 0.9321, 0.4221, 0.9284], ["O", 0.7821, 0.265, 0.4622], ["Ga", 0.9302, 0.2071, 0.1924], ["O", 0.5727, 0.7345, 0.1875], ["O", 0.2729, 0.7512, 0.7428], ["Ga", 0.5583, 0.542, 0.3295], ["O", 0.5438, 0.3667, 0.0816], ["O", 0.2865, 0.0446, 0.9962], ["O", 0.7603, 0.0687, 0.8786], ["Ga", 0.8203, 0.374, 0.5726], ["O", 0.5493, 0.4367, 0.8281], ["Ga", 0.6748, 0.7195, 0.0637], ["O", 0.4916, 0.017, 0.8702], ["O", 0.8057, 0.493, 0.4574], ["Al", 0.418, 0.1617, 0.6188], ["O", 0.3464, 0.0551, 0.2807], ["O", 0.4526, 0.7281, 0.8715], ["Ga", 0.4514, 0.0424, 0.4039], ["O", 0.4183, 0.5868, 0.2647], ["O", 0.0399, 0.4378, 0.8058], ["O", 0.1112, 0.2053, 0.8157], ["O", 0.1942, 0.81, 0.9281], ["O", 0.9475, 0.8573, 0.2146], ["O", 0.4104, 0.5664, 0.6597], ["O", 0.8296, 0.7124, 0.0624], ["O", 0.1506, 0.9778, 0.8082], ["Ga", 0.2766, 0.5246, 0.3187], ["Al", 0.1797, 0.0996, 0.7275], ["O", 0.6909, 0.5013, 0.2344], ["Ga", 0.4502, 0.3121, 0.4104], ["Al", 0.0684, 0.3182, 0.7195], ["O", 0.8349, 0.7996, 0.8314], ["Al", 0.5846, 0.3217, 0.7138], ["O", 0.0738, 0.4527, 0.3946], ["O", 0.1865, 0.4888, 0.1901], ["O", 0.531, 0.8992, 0.4072], ["Ga", 0.2906, 0.6675, 0.6135], ["O", 0.2202, 0.5676, 0.8894], ["O", 0.4204, 0.856, 0.0698], ["Ga", 0.0295, 0.9854, 0.1562], ["Ga", 0.4994, 0.8722, 0.9367], ["Al", 0.6999, 0.7762, 0.7076], ["O", 0.3395, 0.7707, 0.5063], ["O", 0.1866, 0.6529, 0.3788], ["Ga", 0.0322, 0.1704, 0.954], ["O", 0.81, 0.1517, 0.0867], ["O", 0.3333, 0.4369, 0.4424]]}, "structure_after_r2scan": {"lattice_angstrom": [[11.678, 0.113, -0.232], [0.113, 11.477, 0.186], [-0.232, 0.186, 11.43]], "sites_fractional": [["Ga", 0.1296, 0.8222, 0.7698], ["O", 0.8643, 0.5408, 0.8911], ["O", 0.3649, 0.287, 0.2534], ["O", 0.0153, 0.0048, 0.9868], ["O", 0.0637, 0.8523, 0.6182], ["O", 0.0422, 0.4507, 0.0511], ["O", 0.3953, 0.2501, 0.957], ["Ga", 0.7908, 0.6547, 0.4581], ["O", 0.6296, 0.6576, 0.4277], ["O", 0.7295, 0.3823, 0.9928], ["O", 0.3486, 0.1981, 0.4726], ["O", 0.5334, 0.1133, 0.1201], ["O", 0.1551, 0.9366, 0.3834], ["O", 0.0599, 0.1935, 0.102], ["Ga", 0.6128, 0.069, 0.7817], ["O", 0.7787, 0.7998, 0.3425], ["Ga", 0.7059, 0.5165, 0.883], ["Al", 0.1642, 0.9494, 0.9675], ["Ga", 0.9274, 0.6892, 0.9141], ["Ga", 0.0378, 0.4493, 0.2192], ["O", 0.9781, 0.6024, 0.2578], ["Ga", 0.4691, 0.8543, 0.5576], ["Ga", 0.1714, 0.5743, 0.0515], ["Al", 0.3713, 0.1124, 0.8941], ["Ga", 0.6229, 0.7964, 0.3353], ["Ga", 0.4433, 0.2445, 0.1255], ["Al", 0.9538, 0.719, 0.1573], ["O", 0.5485, 0.7553, 0.6532], ["O", 0.9702, 0.3227, 0.597], ["Al", 0.0486, 0.599, 0.3992], ["Al", 0.7572, 0.9178, 0.882], ["Al", 0.65, 0.4493, 0.1037], ["O", 0.6899, 0.2645, 0.249], ["O", 0.1172, 0.2256, 0.3529], ["Ga", 0.2599, 0.1821, 0.3285], ["Ga", 0.7608, 0.2289, 0.9356], ["Al", 0.1277, 0.5683, 0.7731], ["O", 0.1716, 0.9242, 0.1304], ["O", 0.3206, 0.1298, 0.7434], ["O", 0.9464, 0.0654, 0.2657], ["Ga", 0.3163, 0.4308, 0.6083], ["O", 0.9195, 0.9359, 0.4678], ["Al", 0.8599, 0.9371, 0.3207], ["O", 0.1874, 0.5534, 0.6325], ["Ga", 0.6806, 0.1248, 0.1657], ["O", 0.0439, 0.6856, 0.0407], ["Al", 0.3057, 0.701, 0.9101], ["O", 0.9558, 0.6786, 0.4806], ["O", 0.4207, 0.0075, 0.5632], ["O", 0.1128, 0.1079, 0.581], ["Ga", 0.3258, 0.9522, 0.1517], ["Al", 0.5147, 0.6272, 0.7543], ["O", 0.9099, 0.2782, 0.9022], ["Al", 0.9322, 0.8058, 0.5595], ["Al", 0.4154, 0.7197, 0.1666], ["O", 0.605, 0.2451, 0.8599], ["O", 0.9088, 0.3543, 0.24], ["O", 0.6369, 0.5811, 0.0176], ["O", 0.189, 0.3267, 0.6214], ["Ga", 0.0724, 0.9804, 0.504], ["O", 0.656, 0.858, 0.982], ["O", 0.3201, 0.6522, 0.0658], ["Al", 0.5089, 0.347, 0.926], ["Ga", 0.7778, 0.3863, 0.3289], ["O", 0.7945, 0.7547, 0.5936], ["O", 0.5671, 0.1624, 0.6582], ["O", 0.5488, 0.165, 0.4044], ["O", 0.6678, 0.6357, 0.778], ["Ga", 0.244, 0.8097, 0.3746], ["Al", 0.6926, 0.1721, 0.3803], ["O", 0.7296, 0.0383, 0.3064], ["O", 0.5687, 0.4011, 0.424], ["O", 0.7185, 0.3705, 0.6868], ["O", 0.0344, 0.6885, 0.789], ["O", 0.4332, 0.3213, 0.6524], ["Ga", 0.0926, 0.3085, 0.4836], ["O", 0.3465, 0.8175, 0.2606], ["O", 0.6681, 0.9179, 0.749], ["Al", 0.9592, 0.4237, 0.926], ["O", 0.7885, 0.2601, 0.453], ["Ga", 0.9312, 0.2071, 0.1866], ["O", 0.576, 0.7378, 0.1923], ["O", 0.2684, 0.7467, 0.7467], ["Ga", 0.5646, 0.5394, 0.3458], ["O", 0.5198, 0.3796, 0.0768], ["O", 0.2842, 0.0448, 0.9941], ["O", 0.7522, 0.0733, 0.8739], ["Ga", 0.8168, 0.3644, 0.5712], ["O", 0.5449, 0.459, 0.8235], ["Ga", 0.6805, 0.7208, 0.075], ["O", 0.4885, 0.0149, 0.8679], ["O", 0.8104, 0.4891, 0.457], ["Al", 0.4109, 0.1594, 0.6198], ["O", 0.3458, 0.0545, 0.2784], ["O", 0.4565, 0.7188, 0.8725], ["Ga", 0.4551, 0.0412, 0.4043], ["O", 0.4258, 0.592, 0.2757], ["O", 0.05, 0.4408, 0.8031], ["O", 0.1013, 0.2027, 0.8114], ["O", 0.1991, 0.8085, 0.9308], ["O", 0.9494, 0.8591, 0.2146], ["O", 0.4097, 0.5642, 0.6576], ["O", 0.8329, 0.7126, 0.065], ["O", 0.1425, 0.9782, 0.8056], ["Ga", 0.2854, 0.5361, 0.3237], ["Al", 0.172, 0.1003, 0.7222], ["O", 0.6854, 0.4993, 0.2425], ["Ga", 0.4452, 0.3126, 0.4044], ["Al", 0.0708, 0.3234, 0.7153], ["O", 0.8379, 0.803, 0.8334], ["Al", 0.5816, 0.3175, 0.7085], ["O", 0.0711, 0.4485, 0.398], ["O", 0.1931, 0.4953, 0.1998], ["O", 0.5359, 0.8978, 0.4137], ["Ga", 0.2932, 0.6708, 0.6153], ["O", 0.2246, 0.5658, 0.8948], ["O", 0.422, 0.8564, 0.0668], ["Ga", 0.034, 0.9874, 0.1599], ["Ga", 0.501, 0.8649, 0.9337], ["Al", 0.7008, 0.7714, 0.7088], ["O", 0.3377, 0.7789, 0.5092], ["O", 0.1884, 0.6568, 0.3837], ["Ga", 0.0242, 0.164, 0.9486], ["O", 0.8064, 0.1563, 0.0818], ["O", 0.3302, 0.4347, 0.4444]]}, "run_times": ["r²SCAN and HSE06 on the channel's crystal in our DFT code (8 atoms): 8 s on 16 vCPUs (Intel Xeon).", "melt, quench and vibrations of the glass with PET-MAD, 6 runs (125 atoms): 1,431 to 3,516 s each on 4 vCPUs (AMD EPYC, Intel Xeon).", "r²SCAN relaxation of the glass in our DFT code, 6 runs (125 atoms): 185 to 654 s each on 16 vCPUs (AMD EPYC, Intel Xeon).", "levels of the glass in our DFT code, once with HSE06 and twice with dielectric-dependent PBE0, 6 runs (125 atoms): 289 to 630 s each on 16 vCPUs (AMD EPYC, Intel Xeon).", "melt and quench of the insulator on the channel with PET-MAD, 10 runs (295 atoms): 761 to 2,225 s each on 16 vCPUs (AMD EPYC, Intel Xeon).", "r²SCAN relaxation of the stack in our DFT code, 10 runs (391 atoms): 231 to 528 s each on 16 vCPUs (Intel Xeon)."]}